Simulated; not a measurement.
{"formula": "CuZn2GaSe4", "space_group": "I-42m", "property": "point defect", "of": {"defect": "Zn on Ga's site"}, "method": {"name": "HSE06 supercell at one k-point, with the atoms held where r²SCAN left them after a search in PBEsol, and corrected for its size", "program": "VASP 6.6.1, with our DFT code for the band gap and the permittivities, and pydefect 0.10.1 for the correction", "known_error": "This sort of defect wasn't checked systematically, but donors' levels deeper than 0.1 eV were 0.3 eV from measured ones on average, and anion vacancies' 0.5 eV."}, "notes": ["Charges from +1 to −1 were calculated, in a supercell of 48 atoms whose images lie 10.5 Å apart. There, at one mean-value k-point, away from Γ, VASP relaxed seven defect structures with PBEsol, and then, with r²SCAN, the best at each charge that the defect held. A relaxation stops, often at its first step in the second functional, once it is predicted to gain under 4 meV more in the first or 8 meV in the second, and that gain is counted. One that runs out of steps may have up to 50 meV left. The size correction (after Kumagai and Oba) uses a static permittivity of 10.3 to 10.5 by axis.", "Only the nearest neighbours are listed, so longer bonds may be left out.", "The remaining notes are on the crystal's structure and ground state.", "r²SCAN puts Cu's and Ag's filled d levels too high, so such a compound's gap is typically 0.6 to 1.1 eV too narrow, and can close."], "caution": "Some of these results are doubtful; see the notes after them.", "structure": {"cell": {"a": 5.641, "c": 11.197}, "sites": [["Cu", "2a", 0, 0, 0], ["Zn", "4d", 0, 0.5, 0.25], ["Ga", "2b", 0, 0, 0.5], ["Se", "8i", 0.2492, 0.2492, 0.1226]], "relaxed_in": "r²SCAN", "starting_structure": "a calculated one from the Materials Project"}, "values": {"host_band_gap_eV": 1.8, "stable_charges": [0, -1], "transition_levels": [{"charges": "0/-1", "above_valence_band_eV": null, "below_conduction_band_eV": null}]}, "ground_state": {"method": "r²SCAN", "program": "our DFT code", "energy_above_hull_meV_per_atom": 4, "magnetic_order": "none"}, "notes_on_the_results": {"notes": ["VASP then ran HSE06 on two of the defect's structures and on the perfect cell, with the atoms held. Those are the states that were stable in r²SCAN or might become so, and the hybrid hasn't tested any other charge. The valence-band top is the perfect cell's highest level, moved by r²SCAN's step from its k-point to the true top, and the gap of 1.8 eV is HSE06's by our DFT code.", "A carrier is widely spread in the hybrid. In so small a cell its exchange with itself and the size correction then make its level too deep, so that isn't settled. In our tests such acceptors came out 0.15 to 0.35 eV deeper than measured.", "As the Fermi level rises through the gap, the defect's charge goes from 0 to −1. (0/−1) isn't settled, and came out 0.25 eV above the valence-band top and 1.55 eV below the conduction-band bottom. No positive state was found to be stable in the gap.", "Counting from the valence-band top, the study from r²SCAN's energies, in the same gap, has (0/−1) shallow, about 0.06 eV from the valence-band top by a hydrogen-like model.", "At a charge of −1, it has 4 Se at 2.45 Å, where Ga had 4 Se at 2.43 Å. At a charge of 0, with one unpaired electron and 44% of the atoms' spin on four Cu and two Se, it has 4 Se at 2.41 to 2.45 Å, where Ga had 4 Se at 2.43 Å.", "At a charge of 0 a carrier has a wide orbital, which in so small a cell gains up to 0.12 eV too much by exchange with itself, so it may be bound that much less."]}, "run_times": {"this_property": ["Our DFT code, r²SCAN single point (8 atoms, 75 k-points): 8 s on 4 vCPUs (Intel Xeon 6975P-C).", "Our DFT code, HSE06 single point (8 atoms, 75 k-points): 33 s on 16 vCPUs (AMD EPYC).", "Our DFT code, r²SCAN single point with band energies (8 atoms, 5×5×5 k-mesh, bands at 4 k-points): 11 s on 4 vCPUs (AMD EPYC).", "Our DFT code, r²SCAN DFPT Γ-point phonons, permittivity and Born charges with their ground state (8 atoms, 147 k-points, 8×8×8 k-mesh for the density and further k-points of its own for the field's response): 67 s on 16 vCPUs (AMD EPYC).", "pydefect, finite-size charge corrections, 7 runs: 2 to 3 s each on 4 vCPUs (AMD EPYC), summing to 15 s.", "Its runs, timed or not, include those on the perfect crystal, and the semilocal search for the defect's structures."]}}